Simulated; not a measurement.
{"formula": "Mn2Ga4O9", "space_group": "C2/c", "property": "band gap", "method": {"name": "HSE06, without phonons or spin–orbit coupling", "program": "dft", "known_error": "In our tests on 44 magnetic insulators of 3d metals, HSE06 missed the measured gap, mostly an edge of absorption, by 0.7 eV on average, and was usually too wide."}, "notes": ["Whether the gap is direct is judged in the zone of the magnetic cell, which is twice as large as the crystal's primitive cell and folds its bands.", "Excitations within a partly filled d shell can absorb light far below this gap.", "The remaining notes are on the crystal's structure and ground state.", "r²SCAN+U can choose the wrong magnetic order, or give one to a crystal that really has none."], "structure": {"cell": {"a": 8.853, "b": 4.926, "c": 13.604, "beta": 93.43}, "sites": [["Mn", "8f", 0.005, 0.0095, 0.1467], ["Ga", "8f", 0.1665, 0.4964, 0.5215], ["Ga", "8f", 0.1688, 0.4904, 0.8133], ["O", "4e", 0, 0.7082, 0.25], ["O", "8f", 0.0101, 0.3538, 0.4186], ["O", "8f", 0.1555, 0.1723, 0.2406], ["O", "8f", 0.1613, 0.188, 0.9177], ["O", "8f", 0.1948, 0.1528, 0.5835]], "relaxed_in": "r²SCAN+U (U = 1.7 eV on Mn)", "starting_structure": "a calculated one from the Alexandria database"}, "values": {"band_gap_eV": 2.83, "gap_type": "indirect", "least_direct_gap_eV": 2.86, "sizes_of_the_largest_moments_within_atomic_spheres_μB": {"Mn": 3.33}}, "ground_state": {"method": "r²SCAN+U", "program": "dft", "energy_above_hull_meV_per_atom": 52, "band_gap_eV": 1.33, "magnetic_order": "antiferromagnetic"}, "notes_on_the_results": {"notes": ["The remaining notes are on the crystal's structure and ground state.", "The crystal's relaxation began in space group P-1 with 30 atoms in the primitive cell, and ended within 0.03 Å of the higher symmetry of space group C2/c."]}, "run_times": {"this_property": ["HSE06 single point with band energies (60 atoms, 12 k-points, bands at 5 k-points, spin-polarised): 2.0 min on 32 vCPUs (AMD EPYC)."]}}